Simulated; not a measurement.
{"formula": "C19H15NO3S", "space_group": "P-1", "property": "spin–orbit splittings at the band edges", "method": {"name": "r²SCAN with spin–orbit coupling", "program": "dft", "known_error": "In our tests on 11 semiconductors with no atom heavier than tellurium, r²SCAN's split-off energies were typically 5% under the measured ones (in Carrier and Wei, arXiv:cond-mat/0403409), while its gaps are usually too narrow, and its spin splittings have had only one test against measurement (Sakano et al., arXiv:1205.3005)."}, "notes": ["The bands, and so the gap, were made self-consistent with spin–orbit coupling, with no atom moved.", "The crystal has an inversion, which with time reversal keeps every level twofold, so no band's spins are split.", "Coordinates of k are in the reciprocal axes of the conventional cell."], "caution": "The crystal's structure or ground state is in some doubt; see the notes after the results.", "structure": {"cell": {"a": 7.465, "b": 7.887, "c": 12.569, "alpha": 86.8, "beta": 84.09, "gamma": 83.73}, "sites": [["C", "2i", 0.0805, 0.1999, 0.1027], ["C", "2i", 0.1148, 0.3425, 0.1562], ["C", "2i", 0.126, 0.1893, 0.9946], ["C", "2i", 0.1945, 0.4771, 0.1019], ["C", "2i", 0.1899, 0.9117, 0.6265], ["C", "2i", 0.2073, 0.3232, 0.9357], ["C", "2i", 0.2098, 0.6813, 0.2597], ["C", "2i", 0.2346, 0.6271, 0.1527], ["C", "2i", 0.2323, 0.0162, 0.5248], ["C", "2i", 0.2429, 0.4687, 0.9892], ["C", "2i", 0.2521, 0.3158, 0.8242], ["C", "2i", 0.2834, 0.8392, 0.2577], ["C", "2i", 0.2947, 0.4932, 0.4428], ["C", "2i", 0.2976, 0.9599, 0.3402], ["C", "2i", 0.32, 0.7548, 0.0913], ["C", "2i", 0.3257, 0.6008, 0.9275], ["C", "2i", 0.3315, 0.4458, 0.7662], ["C", "2i", 0.3649, 0.7553, 0.977], ["C", "2i", 0.3704, 0.5874, 0.8183], ["H", "2i", 0.0176, 0.0978, 0.1484], ["H", "2i", 0.0785, 0.3482, 0.2414], ["H", "2i", 0.0609, 0.8585, 0.6265], ["H", "2i", 0.1028, 0.0787, 0.9527], ["H", "2i", 0.1284, 0.1225, 0.5128], ["H", "2i", 0.183, 0.9908, 0.6955], ["H", "2i", 0.2233, 0.2039, 0.7851], ["H", "2i", 0.2374, 0.4308, 0.5161], ["H", "2i", 0.2959, 0.8071, 0.6359], ["H", "2i", 0.3628, 0.0677, 0.5224], ["H", "2i", 0.3678, 0.5974, 0.4629], ["H", "2i", 0.3659, 0.4375, 0.6807], ["H", "2i", 0.3815, 0.3991, 0.3956], ["H", "2i", 0.416, 0.9834, 0.1307], ["H", "2i", 0.4375, 0.6899, 0.7755], ["O", "2i", 0.2384, 0.9014, 0.4382], ["O", "2i", 0.356, 0.0977, 0.3216], ["O", "2i", 0.4262, 0.8772, 0.9246], ["N", "2i", 0.3486, 0.8792, 0.1556], ["S", "2i", 0.103, 0.5763, 0.3714]], "relaxed_in": "r²SCAN+rVV10", "starting_structure": "a measured one from the Crystallography Open Database"}, "values": {"r²SCAN_gap_without_the_coupling_eV": 1.88, "r²SCAN_gap_with_the_coupling_eV": 1.88, "valence_top_at": "near k = (0.29, −0.46, 0.12)", "conduction_bottom_at": "zone-boundary point k = (0, 0, 0.5)", "valence_spin_splitting_meV": 0, "valence_spin_splitting_coefficient_α_eV_Å": 0, "conduction_spin_splitting_meV": 0, "conduction_spin_splitting_coefficient_α_eV_Å": 0}, "ground_state": {"method": "r²SCAN+rVV10", "program": "dft", "energy_above_hull_meV_per_atom": 182, "magnetic_order": "none"}, "notes_on_the_results": {"notes": ["Without the coupling, neither edge is a threefold level that lies clear of the other bands, so no split-off energy is given.", "The remaining notes are on the crystal's structure and ground state.", "In our tests on crystals of molecules, so narrow a gap in r²SCAN+rVV10 was typically 25 to 40% narrower than HSE06's, which may itself be too narrow."]}, "run_times": {"this_property": ["r²SCAN single point, 2 runs (78 atoms): 17 s (18 k-points) and 25 s (60 k-points) on 16 vCPUs.", "r²SCAN single point with band energies, 2 runs (78 atoms, 18 k-points): 25 s (bands at 54 k-points) and 28 s (bands at 65 k-points) on 16 vCPUs (AMD EPYC).", "r²SCAN+SOC single point with band energies (78 atoms, 18 k-points, with a search for the band edges over many further k-points): 44 s on 16 vCPUs (AMD EPYC).", "Together these used 37 vCPU-minutes."]}}